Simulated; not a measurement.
{"series": "The ions of M(iPrCp)2, in the gas", "what_changes": "the central atom, M", "about": "These values are gathered from the members' own records, and the series may have further members that aren't given here. A pair of members is compared in the methods that have both. The methods disagree on it if two put it in opposite orders, each by more than any stated margin, and it's otherwise too close to tell if one is within that margin. Signs are counted likewise. A percentage is null where the mean size is within the margin. Agreement between methods doesn't show that they're right.", "quantities": [{"quantity": "the vertical ionisation energy, in eV", "methods_and_checks": ["Single points in PySCF, in a triple-zeta basis with diffuse functions (quadruple zeta for CCSD(T)), on ωB97X-D3(BJ) structures, with a shared spin–orbit shift and, unless the value is vertical, zero-point energy. A member may never have been made. The check that follows covers only the members that are marked as within it. On 24 measured vertical ionisation energies of transition metals' compounds (d⁰ and d¹⁰ halides and oxides, metallocenes and two carbonyls), ωB97M-V is off by a mean of 0.22 eV (2.3%), which passes the limit of 5% that was set beforehand, as do its trends."], "members": [{"member": "La(iPrCp)2", "ωB97M-V": 4.33, "PBE0-D3(BJ)": 4.42, "r²SCAN-D4": 4.51, "B2GP-PLYP-D3(BJ)": 4.38}, {"member": "Mo(iPrCp)2", "note": "It's within the check.", "ωB97M-V": 5.73, "PBE0-D3(BJ)": 5.65, "r²SCAN-D4": 5.71, "B2GP-PLYP-D3(BJ)": 5.78}, {"member": "Ru(iPrCp)2", "note": "It's within the check. In PBE0-D3(BJ) and r²SCAN-D4, Ru(iPrCp)2⁺ at the neutral's structure slid away from the electronic state that it started in.", "ωB97M-V": 7.06, "PBE0-D3(BJ)": 6.94, "r²SCAN-D4": 6.95, "B2GP-PLYP-D3(BJ)": 7.2}], "agreement": {"margin": 0.05, "all methods": {"on_each_member's_sign": {"agree": 3, "disagree": 0}, "on_each_pair's_order": {"agree": 3, "disagree": 0}}, "PBE0-D3(BJ) against ωB97M-V": {"on_each_member's_sign": {"agree": 3, "disagree": 0}, "on_each_pair's_order": {"agree": 3, "disagree": 0}, "mean_difference": -0.0367, "mean_absolute_difference_as_percent_of_the_mean_size": 1.7, "mean_absolute_difference_in_changes_between_members_as_percent_of_their_mean_size": 7.7}, "r²SCAN-D4 against ωB97M-V": {"on_each_member's_sign": {"agree": 3, "disagree": 0}, "on_each_pair's_order": {"agree": 3, "disagree": 0}, "mean_difference": 0.0167, "mean_absolute_difference_as_percent_of_the_mean_size": 1.8, "mean_absolute_difference_in_changes_between_members_as_percent_of_their_mean_size": 10.6}, "B2GP-PLYP-D3(BJ) against ωB97M-V": {"on_each_member's_sign": {"agree": 3, "disagree": 0}, "on_each_pair's_order": {"agree": 3, "disagree": 0}, "mean_difference": 0.08, "mean_absolute_difference_as_percent_of_the_mean_size": 1.4, "mean_absolute_difference_in_changes_between_members_as_percent_of_their_mean_size": 3.3}}}, {"quantity": "the adiabatic ionisation energy, in eV", "methods_and_checks": ["Single points in PySCF, in a triple-zeta basis with diffuse functions (quadruple zeta for CCSD(T)), on ωB97X-D3(BJ) structures, with a shared spin–orbit shift and, unless the value is vertical, zero-point energy. A member may never have been made. Each ion has the lowest form that any start reached. Other isomers weren't searched for, and may lie lower. The check that follows covers only the members that are marked as within it. On 23 measured adiabatic ionisation energies of transition metals' compounds (small oxides, carbonyls, Cp compounds and three monofluorides), ωB97M-V is off by a mean of 0.22 eV (2.9%), which passes the limit of 5% that was set beforehand, as do its trends."], "members": [{"member": "La(iPrCp)2", "note": "La(iPrCp)2⁺ has 2 new La–C contacts at a bonding distance (3.05 Å) and 2 new La–H contacts at a bonding distance (2.70 Å). So this value isn't comparable with an intact ion's.", "ωB97M-V": 4.03, "PBE0-D3(BJ)": 4.14, "r²SCAN-D4": 4.22, "B2GP-PLYP-D3(BJ)": 4.04}, {"member": "Mo(iPrCp)2", "note": "It's within the check.", "ωB97M-V": 5.62, "PBE0-D3(BJ)": 5.55, "r²SCAN-D4": 5.61, "B2GP-PLYP-D3(BJ)": 5.67}, {"member": "Ru(iPrCp)2", "ωB97M-V": 6.87, "PBE0-D3(BJ)": 6.83, "r²SCAN-D4": 6.82, "B2GP-PLYP-D3(BJ)": 7.02}], "agreement": {"margin": 0.05, "all methods": {"on_each_member's_sign": {"agree": 3, "disagree": 0}, "on_each_pair's_order": {"agree": 3, "disagree": 0}}, "PBE0-D3(BJ) against ωB97M-V": {"on_each_member's_sign": {"agree": 3, "disagree": 0}, "on_each_pair's_order": {"agree": 3, "disagree": 0}, "mean_difference": 0.0, "mean_absolute_difference_as_percent_of_the_mean_size": 1.3, "mean_absolute_difference_in_changes_between_members_as_percent_of_their_mean_size": 6.3}, "r²SCAN-D4 against ωB97M-V": {"on_each_member's_sign": {"agree": 3, "disagree": 0}, "on_each_pair's_order": {"agree": 3, "disagree": 0}, "mean_difference": 0.0433, "mean_absolute_difference_as_percent_of_the_mean_size": 1.5, "mean_absolute_difference_in_changes_between_members_as_percent_of_their_mean_size": 8.5}, "B2GP-PLYP-D3(BJ) against ωB97M-V": {"on_each_member's_sign": {"agree": 3, "disagree": 0}, "on_each_pair's_order": {"agree": 3, "disagree": 0}, "mean_difference": 0.07, "mean_absolute_difference_as_percent_of_the_mean_size": 1.3, "mean_absolute_difference_in_changes_between_members_as_percent_of_their_mean_size": 4.9}}}, {"quantity": "the adiabatic electron affinity, in eV", "methods_and_checks": ["Single points in PySCF, in a triple-zeta basis with diffuse functions (quadruple zeta for CCSD(T)), on ωB97X-D3(BJ) structures, with a shared spin–orbit shift and, unless the value is vertical, zero-point energy. A member may never have been made. Each ion has the lowest form that any start reached. Other isomers weren't searched for, and may lie lower. The check that follows covers only the members that are marked as within it. On 36 measured adiabatic electron affinities of transition metals' compounds (mostly oxides and carbonyls, with only two halides), ωB97M-V is off by a mean of 0.20 eV (9.8%), which passes the limit of 12% that was set beforehand, as do its trends."], "members": [{"member": "La(iPrCp)2", "note": "The triplet of La(iPrCp)2⁻ lies too close to its singlet to be sure of its spin. In ωB97M-V, La(iPrCp)2⁻ is a mixture of spins (⟨S²⟩ is 0.59, against 0.00 for a pure singlet), and no energy is corrected for that.", "ωB97M-V": 0.38, "PBE0-D3(BJ)": 0.45, "r²SCAN-D4": 0.5, "B2GP-PLYP-D3(BJ)": 0.41}, {"member": "Mo(iPrCp)2", "note": "It's within the check.", "ωB97M-V": 0.51, "PBE0-D3(BJ)": 0.53, "r²SCAN-D4": 0.56, "B2GP-PLYP-D3(BJ)": 0.8}, {"member": "Ru(iPrCp)2", "note": "No form of Ru(iPrCp)2⁻ was found that holds its electron and lies less than 1 eV above Ru(iPrCp)2, in ωB97X-D3(BJ) and without zero-point energy."}], "agreement": {"margin": 0.05, "all methods": {"on_each_member's_sign": {"agree": 2, "disagree": 0}, "on_each_pair's_order": {"agree": 1, "disagree": 0}}, "PBE0-D3(BJ) against ωB97M-V": {"on_each_member's_sign": {"agree": 2, "disagree": 0}, "on_each_pair's_order": {"agree": 1, "disagree": 0}, "mean_difference": 0.045, "mean_absolute_difference_as_percent_of_the_mean_size": 10.1, "mean_absolute_difference_in_changes_between_members_as_percent_of_their_mean_size": 38.5}, "r²SCAN-D4 against ωB97M-V": {"on_each_member's_sign": {"agree": 2, "disagree": 0}, "on_each_pair's_order": {"agree": 1, "disagree": 0}, "mean_difference": 0.085, "mean_absolute_difference_as_percent_of_the_mean_size": 19.1, "mean_absolute_difference_in_changes_between_members_as_percent_of_their_mean_size": 53.8}, "B2GP-PLYP-D3(BJ) against ωB97M-V": {"on_each_member's_sign": {"agree": 2, "disagree": 0}, "on_each_pair's_order": {"agree": 1, "disagree": 0}, "mean_difference": 0.16, "mean_absolute_difference_as_percent_of_the_mean_size": 36.0, "mean_absolute_difference_in_changes_between_members_as_percent_of_their_mean_size": 200.0}}}, {"quantity": "the peak of the total cross section for ionisation by electrons, in Å²", "methods_and_checks": ["The binary-encounter-Bethe (BEB) model, on PySCF's Hartree–Fock orbitals with its threshold moved to DFT's ionisation energy, or on G₀W₀'s levels from ωB97X-D3(BJ). Both have core potentials beyond Ne. On 1 measured peak cross section of a transition metal's compound, BEB on Hartree–Fock's levels is off by 0.30 Å² (2.0%), but that is too few to judge."], "members": [{"member": "La(iPrCp)2", "note": "Hartree–Fock settled in another electronic state than DFT's, so the sum on its levels is rougher than usual.", "BEB on Hartree–Fock's levels": 42.7, "BEB on G₀W₀'s levels": 51.2}, {"member": "Mo(iPrCp)2", "BEB on Hartree–Fock's levels": 42.8, "BEB on G₀W₀'s levels": 50.3}, {"member": "Ru(iPrCp)2", "BEB on Hartree–Fock's levels": 43.5, "BEB on G₀W₀'s levels": 50.2}], "agreement": {"BEB on G₀W₀'s levels against BEB on Hartree–Fock's levels": {"on_each_member's_sign": {"agree": 3, "disagree": 0}, "on_each_pair's_order": {"agree": 0, "disagree": 3}, "mean_difference": 7.57, "mean_absolute_difference_as_percent_of_the_mean_size": 17.6, "mean_absolute_difference_in_changes_between_members_as_percent_of_their_mean_size": 225.0}}}, {"quantity": "the mean static electronic polarisability, in Å³", "methods_and_checks": ["ωB97M-V without its VV10 term, in PySCF, with all electrons in x2c-TZVPPall and diffuse functions. The polarisability is the electronic part alone, from the dipole in small static fields. The check that follows covers only the members that are marked as within it. On 16 measured polarisabilities (of hydrides, halides, three metallocenes and OsO4), ωB97M-V is off by a mean of 0.31 Å³ (3.6%), which passes the limit of 6% that was set beforehand, as do its trends."], "members": [{"member": "La(iPrCp)2", "note": "It has no value, since the dipole didn't change linearly with the field."}, {"member": "Mo(iPrCp)2", "ωB97M-V": 31.5}, {"member": "Ru(iPrCp)2", "note": "It's within the check.", "ωB97M-V": 30.0}]}]}